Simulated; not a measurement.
{"formula": "Ti2Rh3Ga", "space_group": "P-3m1", "property": "electric field gradients and quadrupole couplings", "method": {"name": "r²SCAN", "program": "dft", "known_error": "In our tests on 74 crystals, 83 quadrupole couplings of various elements lay typically 10% from the measured ones, and within 25% four times in five, though small ones can be far off."}, "notes": ["The gradients are for atoms at rest. Vzz is the tensor's principal value of largest size. A coupling is the size of eQVzz/h, for the isotope's tabulated quadrupole moment Q (Stone, IAEA, INDC(NDS)-0833, 2021). A site's number counts its element's sites in the structure's order."], "caution": "Some of these results are doubtful; see the notes after them.", "structure": {"cell": {"a": 4.299, "c": 10.716}, "sites": [["Ti", "1a", 0, 0, 0], ["Ti", "1b", 0, 0, 0.5], ["Ti", "2d", "1/3", "2/3", 0.1699], ["Rh", "2c", 0, 0, 0.2535], ["Rh", "2d", "1/3", "2/3", 0.4186], ["Rh", "2d", "1/3", "2/3", 0.9042], ["Ga", "2d", "1/3", "2/3", 0.6628]], "relaxed_in": "r²SCAN", "starting_structure": "a calculated one from the Alexandria database"}, "values": {"sites": {"Ti1": {"Vzz_1e21_V_per_m2": -1.2, "asymmetry": 0.0, "isotope": "49Ti", "quadrupole_coupling_size_MHz": 7.17, "highest_NQR_line_MHz": 1.54}, "Ti2": {"Vzz_1e21_V_per_m2": 0.81, "asymmetry": 0.0, "isotope": "49Ti", "quadrupole_coupling_size_MHz": 4.84, "highest_NQR_line_MHz": 1.04}, "Ti3": {"Vzz_1e21_V_per_m2": 0.73, "asymmetry": 0.0, "isotope": "49Ti", "quadrupole_coupling_size_MHz": 4.35, "highest_NQR_line_MHz": 0.932}, "Rh1": {"Vzz_1e21_V_per_m2": 0.15, "asymmetry": 0.0}, "Rh2": {"Vzz_1e21_V_per_m2": 0.34, "asymmetry": 0.0}, "Rh3": {"Vzz_1e21_V_per_m2": -3.65, "asymmetry": 0.0}, "Ga": {"Vzz_1e21_V_per_m2": -0.55, "asymmetry": 0.0, "Vzz_axis": "along c (towards a neighbouring Rh)", "isotope": "69Ga", "quadrupole_coupling_size_MHz": 2.26, "highest_NQR_line_MHz": 1.13}}}, "ground_state": {"method": "r²SCAN", "program": "dft", "energy_above_hull_meV_per_atom": 48, "magnetic_order": "none"}, "notes_on_the_results": {"notes": ["At Ga, a coarser mesh of k-points changes the gradient by 5%.", "By Löwdin's projections, Ga's p orbital along the axis of Vzz holds 0.86 electrons, and the two across it 0.86 each on average. These counts move charge from anions to cations, so they compare only between sites with like neighbours, and to about 0.03 electron. In our tests an imbalance of under 0.2 electron followed the gradient poorly.", "At Ti1, Ti2, Ti3, Rh1, Rh2 and Rh3, a coarser mesh of k-points may change the gradient by up to a quarter, or by 0.04 × 10²¹ V/m² where it is small."]}, "run_times": {"this_property": ["r²SCAN single point with electric field gradients (12 atoms, 1,125 k-points): 14 s on 16 vCPUs (AMD EPYC).", "r²SCAN single point with electric field gradients (12 atoms, 576 k-points): 22 s on 4 vCPUs (AMD EPYC).", "r²SCAN single point (12 atoms, 576 k-points): 38 s on 4 vCPUs (AMD EPYC).", "Together these used 7.7 vCPU-minutes."]}}